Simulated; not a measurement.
{"formula": "BaTaF7", "space_group": "P2_1/m", "property": "Seebeck coefficient against doping and temperature", "of": {"carriers": "holes"}, "method": {"name": "Boltzmann equation at a constant relaxation time, on HSE06's bands with spin–orbit coupling, as our own script fitted them to its levels and r²SCAN's", "program": "The DFT code and BoltzTraP2 26.3.1", "known_error": "In our only tests with gaps over 1 eV in r²SCAN, on three oxides and TiCoSb, whose gaps reach 2.2 eV, it fell short of all 14 measured coefficients, typically by a third."}, "notes": ["BoltzTraP2 interpolated the bands from 53 k-points that symmetry leaves distinct, and misses further points near the edges by about 1 meV.", "Each mass is that of one parabolic band with as many holes and the same conductivity or Seebeck coefficient.", "The values without an axis are for grains of all orientations side by side. In so low a symmetry the axes are the conductivity's principal ones, which are found anew at each doping and temperature.", "While one sign of carrier conducts, the coefficient depends on how the relaxation time changes with energy, and not on its length. The second set of values has scattering in proportion to the density of states, which in doped crystals missed measurements by more, nearly always falling short, and sometimes had the wrong sign.", "Doping only moves the Fermi level in the static crystal's bands, which is crude at 10²¹ per cm³. Phonon drag and polarons are left out, and whether the crystal can be so doped or so heated isn't calculated.", "The remaining notes are on the crystal's structure and ground state.", "The gap of a halide in r²SCAN is typically 25 to 35% too narrow, by our tests."], "caution": "Some of these results are doubtful; see the notes after them.", "values": {"net_doping_per_cm3": [1e+18, 1e+19, 1e+20, 1e+21], "seebeck_coefficient_microvolt_per_K": {"300 K": [774, 576, 380, 195], "600 K": [848, 649, 451, 254], "900 K": [877, 679, 480, 282]}, "seebeck_coefficient_with_scattering_by_density_of_states_microvolt_per_K": {"300 K": [679, 481, 286, 116], "600 K": [791, 593, 395, 203], "900 K": [843, 645, 447, 251]}, "seebeck_coefficient_by_axis_microvolt_per_K": {"best conducting": {"300 K": [753, 555, 359, 221], "600 K": [866, 667, 469, 270], "900 K": [884, 686, 487, 288]}, "second": {"300 K": [797, 599, 403, 179], "600 K": [836, 638, 440, 244], "900 K": [874, 675, 477, 279]}, "third": {"300 K": [776, 577, 378, 178], "600 K": [830, 631, 433, 236], "900 K": [866, 668, 470, 272]}}, "conductivity_over_relaxation_time_1e18_per_ohm_m_s": {"300 K": [0.0031, 0.031, 0.31, 2.8], "600 K": [0.0019, 0.019, 0.19, 1.8], "900 K": [0.0014, 0.014, 0.14, 1.3]}, "conductivity_over_relaxation_time_by_axis_1e18_per_ohm_m_s": {"best conducting": {"300 K": [0.0038, 0.038, 0.37, 3.3], "600 K": [0.0025, 0.025, 0.25, 2.5], "900 K": [0.0019, 0.019, 0.19, 1.8]}, "second": {"300 K": [0.0033, 0.033, 0.33, 3.1], "600 K": [0.0021, 0.021, 0.21, 1.9], "900 K": [0.0014, 0.014, 0.14, 1.3]}, "third": {"300 K": [0.0022, 0.022, 0.22, 1.9], "600 K": [0.0012, 0.012, 0.12, 1.1], "900 K": [0.00079, 0.0079, 0.079, 0.75]}}, "fermi_level_below_the_valence_band_top_eV": {"300 K": [-0.17, -0.11, -0.05, 0.02], "600 K": [-0.4, -0.28, -0.17, -0.04], "900 K": [-0.66, -0.48, -0.3, -0.12]}, "conductivity_mass_in_electron_masses": {"300 K": [9.1, 9.1, 9.2, 10], "600 K": [14, 14, 15, 15], "900 K": [21, 21, 21, 22]}, "seebeck_mass_in_electron_masses": {"300 K": [8.8, 8.8, 8.9, 9.2], "600 K": [7.8, 7.8, 7.7, 7.5], "900 K": [6.5, 6.5, 6.5, 6.3]}, "highest_power_factor_over_relaxation_time_1e10_W_per_m_K2_s": {"300 K": 11, "600 K": 12, "900 K": 10}, "doping_at_that_power_factor_per_cm3": {"300 K": 1e+21, "600 K": 1e+21, "900 K": 1e+21}, "seebeck_coefficient_at_that_power_factor_microvolt_per_K": {"300 K": 195, "600 K": 254, "900 K": 282}, "gap_of_these_bands_eV": 7.94}, "structure": {"cell": {"a": 4.991, "b": 7.509, "c": 7.006, "beta": 94.13}, "sites": [["Ba", "2e", 0.0342, 0.25, 0.3112], ["Ta", "2e", 0.4571, 0.25, 0.7823], ["F", "2e", 0.1585, 0.25, 0.9423], ["F", "2e", 0.5811, 0.25, 0.5185], ["F", "2e", 0.6251, 0.25, 0.0443], ["F", "4f", 0.1986, 0.0798, 0.6463], ["F", "4f", 0.332, 0.5363, 0.2107]], "relaxed_in": "r²SCAN", "starting_structure": "a guess, made by putting other elements into another crystal's structure, and relaxing or resizing it with learned potentials"}, "ground_state": {"method": "r²SCAN", "program": "dft", "energy_above_hull_meV_per_atom": 7, "magnetic_order": "none"}, "notes_on_the_results": {"notes": ["The holes are so heavy that they may hop rather than move in bands, which the calculation assumes.", "The bands are r²SCAN's, corrected by a fit to HSE06's own levels at 39 k-points. Near the edges the fit misses a point that is left out of it by about 3 meV, on average.", "The bands have a gap of 7.94 eV, against a gap of 6.36 eV in r²SCAN with spin–orbit coupling.", "Within 0.3 eV of their top, the valence bands have maxima at Γ (one valley), at Γ (one valley, 0.05 eV lower), at Γ (one valley, 0.11 eV lower), at the zone-boundary point k = (0, 0, 0.5) (one valley, 0.15 eV lower) and further off at other points. Here k is in the reciprocal axes of the conventional cell. Valleys with a barrier of under 15 meV between them count as one.", "The highest power factor is sought among the dopings of 10¹⁷ to 10²¹ per cm³ that give the coefficient the carriers' own sign, and leave the Fermi level within 0.5 eV of the gap. At 300, 600 and 900 K it is still rising at one of those limits.", "The remaining notes are on the crystal's structure and ground state.", "The crystal lies 7 meV per atom above another structure of this formula, one from the Materials Project in space group Pa-3."]}, "run_times": {"this_property": ["r²SCAN+SOC single point with band energies, 4 runs (18 atoms, 45 k-points): from 12 s (bands at 4 k-points) to 53 s (bands at 53 k-points) on 16 vCPUs (Intel Xeon), summing to 2.1 min.", "Gaussian-process model of a hybrid's correction to the bands, 3 runs: 1 to 2 s each on 4 vCPUs (AMD EPYC), summing to 5 s.", "HSE06+SOC single point with band energies, 2 runs (18 atoms, 16 k-points, light settings): 2.2 min (bands at 12 k-points) and 3.5 min (bands at 18 k-points) on 16 vCPUs (Intel Xeon).", "BoltzTraP2, band interpolation and Boltzmann transport (18 atoms, 20 bands, 53 irreducible k-points): 7 s on 4 vCPUs (AMD EPYC).", "BoltzTraP2, band interpolation and search for valleys (18 atoms, 20 bands, 53 irreducible k-points): 2 s on 4 vCPUs (AMD EPYC).", "Together these used 2.1 vCPU-hours."]}}